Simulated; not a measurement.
{"material": "amorphous SiZrO₄ on monolayer MoTe₂", "family": "amorphous insulators on monolayer channels", "design": {"channel": "MoTe2", "host": "Zr", "guest": "Si", "share": 0.5, "nitrogen": 0}, "what": "one periodic stack of amorphous SiZrO₄ and monolayer MoTe₂, with two interfaces", "formula": "Mo12Zr24H8O100Si24Te24", "method": "A stack is periodic, with one perfect trigonal prismatic sheet of 12 formula units between the two faces of a film of the insulator. The film was melted and quenched alone by the learned potential PET-MAD, with every mass set to 25 u, and four hydrogens on each face, which extra anions balance (two H₂O in an oxide). Restraints kept it within 21 Å, the anions apart, and each hydrogen on an anion near its face. That potential, with D3's dispersion, laid the sheet on the film and set the stack's height. Then r²SCAN+rVV10 relaxed its atoms for up to about eight steps at Γ, and r²SCAN at one other k-point lined up the sheet and the film's middle by the potentials at their atoms. The insulator's edges are medians over 6 cells of the glass alone, which PET-MAD quenched and r²SCAN relaxed. They are from PBE0 with 1/ε∞ of exact exchange, in one snapshot of PET-MAD's zero-point and 300 K vibrations. The sheet is cut from the 2H crystal, as r²SCAN+rVV10 relaxes that. Its edges are the free sheet's in HSE06, each moved as spin–orbit coupling moves r²SCAN's. The code is our DFT code, but for the crystal, the spin–orbit shifts and the glass's ε∞, which are VASP's.", "check_against_measurements": {"summary": "This method failed its check, against 20 barriers for holes by photoemission on MoS₂ and WS₂ of one or more layers. A change of insulator was 1.31 eV off (root mean square), where 0.5 was allowed and predicting no change gives 1.28. The values were 1.0 eV off, and the worst, one each of TiO₂ and ZnO, 2.5 eV. Three changes of channel on silica were 0.95 eV off, against 0.57. Six conduction edges by internal photoemission were from 0.4 eV too low to 1.4 eV too high. These figures are from before hydrogen was tethered to the anions in the melt. The channel's gap, which the barrier for electrons subtracts, is unchecked, as are the density, the permittivity and the bonds.", "properties": {}}, "caveats": ["The barriers rest on the dipoles of the film's faces, which the potential and the assumed amount of hydrogen set, and the standard errors leave that out. The potential feels no long-range field, and nothing keeps a film unpolarised. So a stack's barriers are for the film's middle, between faces whose own can differ by 2 eV. An insulator that is grown on a sheet may meet it quite differently, and its screening of the sheet's gap isn't included.", "A stack has a gap if r²SCAN gives it over 0.3 eV at its one k-point. The others are averaged in, and the mean is unsound if they are the majority.", "By our own rule, a cell is partly crystallised if its cations' strongest Bragg peak is over half a perfect crystal's. Glassy ones have 0.15 to 0.4 of it, and some lie between.", "The hybrid's gaps of these glasses can miss those of real films by about 2 eV either way. Silica's is 9.9 eV against a measured 8.9 (Afanas'ev and Stesmans, 2000).", "The quick quench leaves defects in some films, such as molecules of water, or silicon with under four anions."], "against_photoemission": "This very pair wasn't compared. In the check's SiO₂ on multilayer MoTe₂, the insulator's conduction edge over the channel's valence edge is 0.28 eV below one group's measured value. This design may miss by another amount.", "this_stack": {"electron_barrier_ev": 1.51, "hole_barrier_ev": 4.424, "r2scan_gap_at_one_k_point_ev": 1.156}, "mean_of_all_stacks": {"electron_barrier_ev": 1.732, "hole_barrier_ev": 4.203, "percent_with_a_gap": 100.0}, "partly_crystallised": false, "strongest_bragg_peak_of_the_cations": 0.156, "closest_pair_across_without_hydrogen": {"atoms": "Te–O", "angstrom": 2.88}, "hydrogens_on_no_anion": 0, "oxygens_with_two_or_more_hydrogens": 1, "silicons_with_under_four_anions": 0, "quench_ps": 14.4, "structure_from_learned_potential": {"lattice_angstrom": [[12.271, 0.0, 0.0], [-6.135, 10.627, 0.0], [0.0, 0.0, 28.17]], "sites_fractional": [["Mo", 0.1833, 0.6716, 0.0566], ["Te", 0.8493, 0.338, 0.9928], ["Te", 0.85, 0.3378, 0.1202], ["Mo", 0.349, 0.0044, 0.0563], ["Te", 0.0164, 0.671, 0.9926], ["Te", 0.0162, 0.6715, 0.1202], ["Mo", 0.181, 0.1699, 0.0547], ["Te", 0.8486, 0.837, 0.9934], ["Te", 0.8514, 0.84, 0.1213], ["Mo", 0.3501, 0.5066, 0.0558], ["Te", 0.0141, 0.1709, 0.9918], ["Te", 0.0173, 0.1718, 0.1197], ["Mo", 0.5168, 0.8381, 0.0575], ["Te", 0.1835, 0.5056, 0.9922], ["Te", 0.1832, 0.505, 0.1199], ["Mo", 0.5164, 0.3383, 0.0556], ["Te", 0.1824, 0.0026, 0.9919], ["Te", 0.1826, 0.0057, 0.1196], ["Mo", 0.6853, 0.6718, 0.0585], ["Te", 0.3499, 0.3396, 0.9918], ["Te", 0.347, 0.3366, 0.1173], ["Mo", 0.8496, 0.0049, 0.0568], ["Te", 0.5216, 0.6734, 0.9945], ["Te", 0.5156, 0.6705, 0.121], ["Mo", 0.6829, 0.1715, 0.0567], ["Te", 0.351, 0.8372, 0.9931], ["Te", 0.3491, 0.8385, 0.1206], ["Mo", 0.8494, 0.5044, 0.0567], ["Te", 0.5159, 0.1706, 0.9925], ["Te", 0.5154, 0.1716, 0.1198], ["Mo", 0.0162, 0.8382, 0.0566], ["Te", 0.6839, 0.5069, 0.993], ["Te", 0.6817, 0.502, 0.1209], ["Mo", 0.0166, 0.3384, 0.0562], ["Te", 0.6821, 0.0038, 0.9931], ["Te", 0.6834, 0.0053, 0.1209], ["O", 0.1056, 0.6939, 0.6926], ["O", 0.1746, 0.503, 0.4288], ["Zr", 0.947, 0.0034, 0.7953], ["O", 0.3889, 0.9216, 0.7488], ["O", 0.4573, 0.5924, 0.6656], ["Zr", 0.1138, 0.3384, 0.8314], ["Zr", 0.6339, 0.3706, 0.636], ["Zr", 0.2517, 0.3704, 0.5559], ["Zr", 0.7545, 0.9781, 0.4882], ["O", 0.5003, 0.8283, 0.6959], ["O", 0.1484, 0.1689, 0.3579], ["O", 0.0471, 0.6024, 0.3894], ["Si", 0.7555, 0.6152, 0.5635], ["O", 0.2985, 0.4373, 0.8355], ["O", 0.9097, 0.0738, 0.3337], ["O", 0.3969, 0.5588, 0.5627], ["O", 0.7902, 0.5286, 0.529], ["Si", 0.9974, 0.3184, 0.719], ["O", 0.9961, 0.8096, 0.6566], ["O", 0.9237, 0.3881, 0.4337], ["O", 0.8593, 0.1935, 0.5912], ["O", 0.1652, 0.0318, 0.616], ["O", 0.1798, 0.2931, 0.2717], ["O", 0.7657, 0.8787, 0.7938], ["Zr", 0.5009, 0.5785, 0.3646], ["O", 0.9387, 0.787, 0.458], ["Si", 0.9298, 0.2781, 0.5436], ["Zr", 0.9933, 0.096, 0.4082], ["O", 0.2649, 0.7513, 0.8761], ["O", 0.293, 0.2087, 0.6763], ["Zr", 0.2913, 0.1076, 0.4933], ["Si", 0.0674, 0.8002, 0.7018], ["O", 0.3238, 0.2388, 0.3011], ["O", 0.2224, 0.6197, 0.5522], ["O", 0.5622, 0.8863, 0.7856], ["Si", 0.0251, 0.9313, 0.4732], ["O", 0.5516, 0.0099, 0.5704], ["O", 0.3952, 0.3978, 0.7474], ["O", 0.0703, 0.6039, 0.4827], ["O", 0.5534, 0.4205, 0.8152], ["O", 0.6758, 0.79, 0.4656], ["Si", 0.7125, 0.222, 0.7253], ["Si", 0.1593, 0.6946, 0.5253], ["Zr", 0.7718, 0.7276, 0.4221], ["O", 0.1091, 0.9574, 0.5209], ["Si", 0.4668, 0.0771, 0.4026], ["O", 0.4879, 0.7389, 0.3696], ["O", 0.3592, 0.1161, 0.7689], ["Si", 0.2324, 0.4111, 0.4367], ["O", 0.4028, 0.7424, 0.6156], ["O", 0.8479, 0.1872, 0.5003], ["Si", 0.1433, 0.5962, 0.714], ["O", 0.0051, 0.9021, 0.8289], ["O", 0.5735, 0.5567, 0.439], ["Si", 0.5121, 0.8733, 0.3482], ["Si", 0.6148, 0.7883, 0.7948], ["O", 0.0611, 0.4523, 0.8611], ["O", 0.9364, 0.9974, 0.4746], ["Si", 0.8329, 0.0451, 0.6049], ["O", 0.2883, 0.2284, 0.5421], ["Zr", 0.5168, 0.6254, 0.4985], ["Zr", 0.3978, 0.4085, 0.6702], ["Zr", 0.0364, 0.8544, 0.5878], ["O", 0.8319, 0.4232, 0.3159], ["O", 0.8262, 0.0838, 0.4228], ["O", 0.7765, 0.5502, 0.4082], ["Zr", 0.77, 0.2174, 0.4376], ["O", 0.0284, 0.0427, 0.7329], ["O", 0.0241, 0.393, 0.3085], ["O", 0.1583, 0.6129, 0.7715], ["O", 0.2756, 0.6223, 0.6932], ["O", 0.9536, 0.0371, 0.6211], ["O", 0.6851, 0.684, 0.3577], ["O", 0.6593, 0.968, 0.3326], ["Si", 0.4137, 0.6959, 0.6689], ["Si", 0.161, 0.1654, 0.3006], ["Si", 0.0541, 0.5235, 0.435], ["Si", 0.8727, 0.3181, 0.3131], ["O", 0.7834, 0.8464, 0.2666], ["O", 0.4136, 0.2697, 0.45], ["O", 0.3276, 0.4237, 0.3934], ["O", 0.8608, 0.7611, 0.5641], ["O", 0.2458, 0.3532, 0.6244], ["Si", 0.289, 0.9677, 0.7572], ["O", 0.5202, 0.3884, 0.3696], ["Si", 0.7916, 0.0954, 0.3268], ["O", 0.2779, 0.819, 0.5035], ["O", 0.4069, 0.0462, 0.4564], ["Zr", 0.4542, 0.9582, 0.5117], ["O", 0.9366, 0.7374, 0.3236], ["Zr", 0.1219, 0.6235, 0.8376], ["O", 0.8519, 0.2474, 0.7392], ["O", 0.3917, 0.649, 0.9113], ["Si", 0.37, 0.6767, 0.5647], ["Si", 0.0426, 0.8077, 0.8049], ["Zr", 0.911, 0.8875, 0.3146], ["O", 0.7309, 0.5477, 0.6147], ["O", 0.5498, 0.6713, 0.7569], ["O", 0.3708, 0.0649, 0.546], ["O", 0.6041, 0.2104, 0.4058], ["O", 0.0286, 0.239, 0.6821], ["O", 0.6193, 0.0252, 0.4722], ["O", 0.1222, 0.265, 0.4392], ["O", 0.6184, 0.0693, 0.7185], ["O", 0.6887, 0.3008, 0.576], ["O", 0.0741, 0.0267, 0.2816], ["O", 0.8097, 0.1876, 0.2801], ["O", 0.1981, 0.8795, 0.801], ["O", 0.7227, 0.0187, 0.6421], ["O", 0.9088, 0.3982, 0.5403], ["O", 0.4669, 0.7643, 0.5218], ["O", 0.6282, 0.6006, 0.5387], ["Zr", 0.6511, 0.126, 0.619], ["Zr", 0.3406, 0.2473, 0.3819], ["O", 0.3264, 0.4621, 0.4834], ["O", 0.0753, 0.3188, 0.5425], ["O", 0.7257, 0.2829, 0.6722], ["O", 0.3732, 0.1059, 0.372], ["O", 0.4691, 0.3555, 0.6112], ["O", 0.4135, 0.4976, 0.3025], ["Zr", 0.3482, 0.1592, 0.6075], ["Zr", 0.0965, 0.1222, 0.6703], ["O", 0.5598, 0.6968, 0.842], ["O", 0.7772, 0.9666, 0.556], ["O", 0.1985, 0.9343, 0.711], ["Si", 0.7736, 0.3897, 0.5317], ["O", 0.8142, 0.2204, 0.361], ["O", 0.7026, 0.3259, 0.4813], ["O", 0.4337, 0.8463, 0.2988], ["O", 0.4104, 0.3895, 0.2239], ["O", 0.8952, 0.8984, 0.3862], ["O", 0.0867, 0.3438, 0.7649], ["O", 0.0894, 0.7363, 0.5638], ["O", 0.1402, 0.0373, 0.4386], ["Si", 0.3393, 0.3689, 0.2741], ["O", 0.4995, 0.1579, 0.6354], ["O", 0.6449, 0.2733, 0.7608], ["O", 0.9862, 0.7696, 0.7511], ["O", 0.5594, 0.389, 0.6966], ["O", 0.0324, 0.4565, 0.6995], ["Zr", 0.9007, 0.582, 0.3552], ["Zr", 0.4617, 0.5264, 0.8027], ["Zr", 0.6056, 0.3946, 0.4307], ["O", 0.0122, 0.1526, 0.8374], ["Zr", 0.4895, 0.2926, 0.7562], ["Si", 0.5199, 0.9267, 0.7372], ["O", 0.9987, 0.6819, 0.8361], ["O", 0.478, 0.9574, 0.3839], ["H", 0.3942, 0.3141, 0.2074], ["H", 0.6933, 0.8049, 0.2675], ["H", 0.0671, 0.3519, 0.2951], ["H", 0.3462, 0.7831, 0.3003], ["H", 0.6338, 0.4463, 0.8294], ["H", 0.35, 0.6937, 0.8996], ["H", 0.31, 0.8377, 0.8662], ["H", 0.4616, 0.6728, 0.8891]]}, "structure_after_r2scan": {"lattice_angstrom": [[12.271, 0.0, 0.0], [-6.135, 10.627, 0.0], [0.0, 0.0, 28.17]], "sites_fractional": [["Mo", 0.2188, 0.6373, 0.0502], ["Te", 0.8868, 0.3052, 0.9876], ["Te", 0.8874, 0.3057, 0.1139], ["Mo", 0.3868, 0.9767, 0.0513], ["Te", 0.0538, 0.6393, 0.9862], ["Te", 0.0544, 0.6393, 0.1145], ["Mo", 0.2162, 0.135, 0.0498], ["Te", 0.8869, 0.8057, 0.9878], ["Te", 0.8887, 0.8072, 0.1142], ["Mo", 0.3873, 0.4762, 0.0501], ["Te", 0.0525, 0.1391, 0.986], ["Te", 0.054, 0.1394, 0.1148], ["Mo", 0.557, 0.8064, 0.0509], ["Te", 0.2197, 0.4718, 0.986], ["Te", 0.2208, 0.4733, 0.1146], ["Mo", 0.558, 0.3065, 0.0506], ["Te", 0.2205, 0.9718, 0.9859], ["Te", 0.2195, 0.9731, 0.1151], ["Mo", 0.7205, 0.6368, 0.0518], ["Te", 0.3876, 0.3062, 0.9874], ["Te", 0.3858, 0.3044, 0.1115], ["Mo", 0.8868, 0.975, 0.0508], ["Te", 0.5584, 0.6402, 0.9874], ["Te", 0.5539, 0.6389, 0.1152], ["Mo", 0.7185, 0.1364, 0.0509], ["Te", 0.3889, 0.8092, 0.9885], ["Te", 0.3871, 0.8062, 0.1136], ["Mo", 0.8871, 0.4742, 0.0506], ["Te", 0.5541, 0.1393, 0.9867], ["Te", 0.5547, 0.14, 0.1153], ["Mo", 0.0565, 0.8066, 0.0506], ["Te", 0.7213, 0.4736, 0.9865], ["Te", 0.7215, 0.4716, 0.1156], ["Mo", 0.056, 0.306, 0.0507], ["Te", 0.7201, 0.9721, 0.9862], ["Te", 0.7208, 0.9726, 0.1153], ["O", 0.0326, 0.667, 0.6958], ["O", 0.1662, 0.5137, 0.4341], ["Zr", 0.9594, 0.0126, 0.7933], ["O", 0.3986, 0.9363, 0.7624], ["O", 0.4128, 0.5949, 0.6676], ["Zr", 0.1084, 0.347, 0.8303], ["Zr", 0.6326, 0.3856, 0.6395], ["Zr", 0.2414, 0.3745, 0.5585], ["Zr", 0.7462, 0.9858, 0.4901], ["O", 0.4713, 0.8325, 0.6965], ["O", 0.1443, 0.1785, 0.3609], ["O", 0.04, 0.6124, 0.3922], ["Si", 0.7521, 0.6282, 0.5667], ["O", 0.2927, 0.4593, 0.8292], ["O", 0.9067, 0.0868, 0.3378], ["O", 0.3827, 0.5631, 0.5668], ["O", 0.7823, 0.5397, 0.5311], ["Si", 0.9731, 0.3149, 0.7205], ["O", 0.9937, 0.838, 0.6615], ["O", 0.9154, 0.4003, 0.4374], ["O", 0.8508, 0.1998, 0.5942], ["O", 0.168, 0.0518, 0.6191], ["O", 0.1612, 0.3025, 0.2767], ["O", 0.7799, 0.8828, 0.7865], ["Zr", 0.4902, 0.5857, 0.366], ["O", 0.93, 0.795, 0.4612], ["Si", 0.9197, 0.286, 0.5467], ["Zr", 0.9881, 0.1054, 0.411], ["O", 0.2742, 0.7351, 0.8688], ["O", 0.3104, 0.2233, 0.6836], ["Zr", 0.284, 0.1174, 0.4939], ["Si", 0.049, 0.8036, 0.7066], ["O", 0.313, 0.252, 0.3002], ["O", 0.2087, 0.6243, 0.5529], ["O", 0.582, 0.8984, 0.7796], ["Si", 0.0166, 0.9392, 0.4767], ["O", 0.5503, 0.0252, 0.5719], ["O", 0.377, 0.4078, 0.7442], ["O", 0.0606, 0.6199, 0.4855], ["O", 0.5171, 0.4001, 0.8103], ["O", 0.6676, 0.7963, 0.4684], ["Si", 0.6921, 0.226, 0.7263], ["Si", 0.1489, 0.7064, 0.5291], ["Zr", 0.7646, 0.7353, 0.4247], ["O", 0.1027, 0.9684, 0.5241], ["Si", 0.4597, 0.0865, 0.4039], ["O", 0.4791, 0.7468, 0.3729], ["O", 0.3264, 0.1042, 0.7712], ["Si", 0.2236, 0.4206, 0.4401], ["O", 0.3907, 0.7582, 0.6136], ["O", 0.8386, 0.1955, 0.5033], ["Si", 0.1035, 0.5926, 0.7122], ["O", 0.0155, 0.9219, 0.8357], ["O", 0.5684, 0.5618, 0.4442], ["Si", 0.5068, 0.8819, 0.3509], ["Si", 0.6285, 0.7948, 0.788], ["O", 0.0505, 0.4565, 0.8588], ["O", 0.9283, 0.0055, 0.4775], ["Si", 0.8281, 0.0517, 0.6068], ["O", 0.2822, 0.2397, 0.5419], ["Zr", 0.511, 0.6325, 0.5017], ["Zr", 0.3955, 0.4255, 0.6714], ["Zr", 0.0318, 0.8724, 0.5925], ["O", 0.821, 0.4296, 0.3189], ["O", 0.8205, 0.0942, 0.4261], ["O", 0.7695, 0.5585, 0.4105], ["Zr", 0.7636, 0.2278, 0.4403], ["O", 0.0545, 0.0662, 0.7325], ["O", 0.0148, 0.4023, 0.3108], ["O", 0.1296, 0.6097, 0.7688], ["O", 0.2367, 0.6479, 0.6857], ["O", 0.9516, 0.0449, 0.6208], ["O", 0.6741, 0.6898, 0.3615], ["O", 0.6563, 0.977, 0.3388], ["Si", 0.3796, 0.7062, 0.6678], ["Si", 0.1503, 0.1756, 0.3031], ["Si", 0.046, 0.5359, 0.4388], ["Si", 0.8637, 0.326, 0.3156], ["O", 0.7753, 0.8585, 0.2701], ["O", 0.4051, 0.2775, 0.4501], ["O", 0.3195, 0.4353, 0.3968], ["O", 0.8578, 0.7741, 0.5668], ["O", 0.2287, 0.3316, 0.6279], ["Si", 0.2799, 0.9579, 0.7628], ["O", 0.5152, 0.4028, 0.3714], ["Si", 0.7861, 0.1049, 0.3309], ["O", 0.2712, 0.8316, 0.5093], ["O", 0.3972, 0.053, 0.4574], ["Zr", 0.4484, 0.9713, 0.5143], ["O", 0.9253, 0.7445, 0.3264], ["Zr", 0.1119, 0.6285, 0.8368], ["O", 0.8296, 0.2522, 0.7435], ["O", 0.4123, 0.6496, 0.9093], ["Si", 0.3566, 0.6821, 0.5648], ["Si", 0.0356, 0.8157, 0.8114], ["Zr", 0.9023, 0.8956, 0.317], ["O", 0.7306, 0.5622, 0.618], ["O", 0.5562, 0.6753, 0.7515], ["O", 0.3692, 0.0811, 0.547], ["O", 0.5968, 0.219, 0.4083], ["O", 0.996, 0.2286, 0.6839], ["O", 0.6113, 0.0338, 0.4739], ["O", 0.1125, 0.2747, 0.4419], ["O", 0.6053, 0.0737, 0.7128], ["O", 0.6807, 0.3126, 0.5787], ["O", 0.0649, 0.0352, 0.2852], ["O", 0.8008, 0.194, 0.2839], ["O", 0.1882, 0.8672, 0.8056], ["O", 0.7163, 0.0206, 0.6438], ["O", 0.9007, 0.4074, 0.543], ["O", 0.4554, 0.7667, 0.5221], ["O", 0.6223, 0.6143, 0.5443], ["Zr", 0.645, 0.1313, 0.624], ["Zr", 0.3376, 0.26, 0.3814], ["O", 0.3163, 0.4673, 0.4871], ["O", 0.0656, 0.3247, 0.5461], ["O", 0.7201, 0.2934, 0.6735], ["O", 0.3682, 0.118, 0.3726], ["O", 0.4675, 0.3702, 0.6111], ["O", 0.401, 0.505, 0.305], ["Zr", 0.3506, 0.1761, 0.6088], ["Zr", 0.0987, 0.1438, 0.6695], ["O", 0.5724, 0.708, 0.8361], ["O", 0.771, 0.9748, 0.5576], ["O", 0.1992, 0.9059, 0.7139], ["Si", 0.7654, 0.4, 0.5346], ["O", 0.809, 0.2312, 0.3645], ["O", 0.6948, 0.3363, 0.4839], ["O", 0.4384, 0.8576, 0.2995], ["O", 0.3773, 0.4119, 0.2215], ["O", 0.8856, 0.9057, 0.3886], ["O", 0.0689, 0.3462, 0.7643], ["O", 0.0817, 0.7494, 0.5687], ["O", 0.1297, 0.0439, 0.4412], ["Si", 0.3208, 0.3806, 0.2739], ["O", 0.4949, 0.1696, 0.6382], ["O", 0.6058, 0.2623, 0.7573], ["O", 0.9798, 0.7986, 0.7571], ["O", 0.5537, 0.4097, 0.6971], ["O", 0.0092, 0.4487, 0.6964], ["Zr", 0.8933, 0.5899, 0.3574], ["Zr", 0.4615, 0.5367, 0.8013], ["Zr", 0.599, 0.4045, 0.4333], ["O", 0.0125, 0.1599, 0.8345], ["Zr", 0.4453, 0.2778, 0.7484], ["Si", 0.5161, 0.9345, 0.7381], ["O", 0.9852, 0.6855, 0.8397], ["O", 0.4687, 0.9661, 0.3849], ["H", 0.3536, 0.3497, 0.1965], ["H", 0.6878, 0.8182, 0.262], ["H", 0.0582, 0.3624, 0.2965], ["H", 0.3551, 0.7872, 0.296], ["H", 0.5862, 0.4011, 0.8269], ["H", 0.3497, 0.6686, 0.8967], ["H", 0.3331, 0.8232, 0.8651], ["H", 0.4834, 0.6934, 0.8875]]}, "definitions": "The barrier for holes is the channel's valence edge less the insulator's, and that for electrons is the insulator's conduction edge less the channel's. By our own rule, the glass's valence edge passes over one filled level for every 20 anions, which in oxides usually puts it 0.2 to 0.7 eV under the highest, and with nitrogen can put it further. Its conduction edge passes over up to as many empty levels that are spread over fewer than ten atoms.", "run_times": ["r²SCAN and HSE06 on the channel in our DFT code, 2 runs (3 to 12 atoms): 17 to 235 s each on 16 vCPUs (AMD EPYC, Intel Xeon).", "melt, quench and vibrations of the glass with PET-MAD, 6 runs (108 atoms): 3,154 to 3,234 s each on 4 vCPUs (AMD EPYC).", "r²SCAN relaxation of the glass in our DFT code, 6 runs (108 atoms): 109 to 678 s each on 16 vCPUs (AMD EPYC, Intel Xeon).", "levels of the glass in our DFT code, once with HSE06 and twice with dielectric-dependent PBE0, 6 runs (108 atoms): 219 to 726 s each on 16 vCPUs (AMD EPYC, Intel Xeon).", "melt and quench of the film with PET-MAD, 16 runs (156 atoms): 1,976 to 2,989 s each on 4 vCPUs (AMD EPYC).", "relaxation of the sheet on the film with PET-MAD and D3, 16 runs (192 atoms): 530 to 849 s each on 4 vCPUs (AMD EPYC).", "r²SCAN+rVV10 relaxation of the stack in our DFT code, 16 runs (192 atoms): 101 to 195 s each on 16 vCPUs (AMD EPYC, Intel Xeon)."]}